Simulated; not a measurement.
{"formula": "Ba2CaAl2P4", "space_group": "C2/m", "property": "point defect", "of": {"defect": "Ca on Ba's site"}, "method": {"name": "HSE06 supercell at one k-point, with the atoms held where r²SCAN+rVV10 left them after a search in PBEsol, and corrected for its size", "program": "VASP 6.6.1, with our DFT code for the band gap and the permittivities, and pydefect 0.10.1 for the correction"}, "notes": ["Charges from +2 to −2 were calculated, in a supercell of 54 atoms whose images lie 10.7 Å apart. There, at one mean-value k-point, away from Γ, VASP relaxed 17 defect structures with PBEsol, and then, with r²SCAN+rVV10, the best at each charge that the defect held. A relaxation stops, often at its first step in the second functional, once it is predicted to gain under 4 meV more in the first or 8 meV in the second, and that gain is counted. One that runs out of steps may have up to 50 meV left. The size correction (after Kumagai and Oba) uses a static permittivity of 14.5 to 17.1 by axis.", "An electron that might trap itself beside it wasn't sought. Only the nearest neighbours are listed, so longer bonds may be left out."], "caution": "The crystal's structure or ground state is in some doubt; see the notes after the results.", "values": {"host_band_gap_eV": 1.01, "stable_charges": [0], "transition_levels": []}, "structure": {"cell": {"a": 15.568, "b": 4.015, "c": 7.581, "beta": 109.69}, "sites": [["Ba", "4i", 0.1233, 0, 0.5421], ["Ca", "2a", 0, 0, 0], ["Al", "4i", 0.329, 0, 0.0229], ["P", "4i", 0.2109, 0, 0.1747], ["P", "4i", 0.4723, 0, 0.2469]], "relaxed_in": "r²SCAN+rVV10", "starting_structure": "a calculated one from the Alexandria database"}, "ground_state": {"method": "r²SCAN+rVV10", "program": "our DFT code", "energy_above_hull_meV_per_atom": 6, "magnetic_order": "none"}, "notes_on_the_results": {"notes": ["VASP then ran HSE06 on two of the defect's structures and on the perfect cell, with the atoms held. Those are the states that were stable in r²SCAN or might become so, and the hybrid hasn't tested any other charge. The valence-band top is the perfect cell's highest level, moved by r²SCAN's step from its k-point to the true top, and the gap of 1.0 eV is HSE06's by our DFT code.", "The defect is neutral at every Fermi level, with no level found in the gap. No positive state was found to be stable in the gap (though the crossing (+2/0) lies only 0.16 eV inside the valence band). No negative state was found to be stable in the gap.", "Counting from the valence-band top, the study from r²SCAN+rVV10's energies, in the same gap, has no level in the gap.", "At a charge of 0, it has 6 P at 2.93 to 3.46 Å, 1 Ba at 3.54 Å, 2 Al at 3.58 Å and 1 Ca at 3.93 Å, where Ba had 7 P at 3.23 to 3.49 Å, 1 Ba at 3.67 Å, 2 Al at 3.72 Å and 1 Ca at 3.91 Å (of which 1 P is now 3.72 Å away), and lies 0.3 Å off the site.", "The remaining notes are on the crystal's structure and ground state.", "At its size, the gap in r²SCAN+rVV10 is typically 20 to 40% too narrow, by our tests, and can be under half the real one."], "on_the_method": {"known_error": "This sort of defect wasn't checked systematically, but donors' levels deeper than 0.1 eV were 0.3 eV from measured ones on average, and anion vacancies' 0.5 eV."}}, "run_times": {"this_property": ["Our DFT code, r²SCAN single point, 2 runs (9 atoms): 9 s (48 k-points) and 17 s (200 k-points) on 4 vCPUs (AMD EPYC).", "Our DFT code, r²SCAN single point with band energies (9 atoms, 108 k-points, bands at 179 k-points): 9 s on 16 vCPUs (AMD EPYC).", "Our DFT code, r²SCAN single point with band energies, 2 runs (9 atoms, 108 k-points): 12 s (bands at 37 k-points) and 20 s (bands at 32 k-points) on 4 vCPUs (AMD EPYC).", "Our DFT code, HSE06 single point with band energies (9 atoms, 80 k-points, bands at 3 k-points): 2.0 min on 16 vCPUs (AMD EPYC).", "Our DFT code, r²SCAN single point with band energies (9 atoms, 96 k-points, bands at 4 k-points): 12 s on 4 vCPUs (AMD EPYC).", "Our DFT code, r²SCAN DFPT Γ-point phonons, permittivity and Born charges with their ground state (9 atoms, 200 k-points, 945-point k-mesh for the density and further k-points of its own for the field's response): 1.7 min on 16 vCPUs (AMD EPYC).", "pydefect, finite-size charge corrections, 15 runs: 2 s each on 4 vCPUs (Intel Xeon), summing to 30 s.", "Its runs, timed or not, include those on the perfect crystal, and the semilocal search for the defect's structures."]}}